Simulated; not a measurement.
{"formula": "CaLaPt5Ge2", "space_group": "P4/mmm", "property": "orbital make-up of the electronic states", "method": {"name": "r²SCAN, with Löwdin's projections of the states", "program": "our DFT code", "known_error": "In our tests on 61 crystals, our DFT code and VASP agreed within 0.05 eV on a centre and 1 point on a share nine times in ten, but another choice of orbitals often changes a share by 10 to 60% of itself, and typically moves a centre by 0.1 eV, or by 0.3 for an early metal's d and 0.7 for a metal's p."}, "notes": ["Our DFT code projects the states on free atoms' orbitals, made orthogonal by Löwdin's method, and our own script averages over energy, so counts and shares are approximate.", "A shell's centre is the mean energy of the middle 80% of its filled states, over all its element's atoms, and its marks are the means around their 10% and 90% points. Its count includes its share of the bonds, so a formally empty shell has one too.", "Energies are from the Fermi level, and states are counted down to −12 eV, or −17 for La 5d, Ge 4s and Ge 4p. A shell may have gaps between its marks, so its centre is a mean and needn't be a level. Weight in a distant band can pull a mark far out, and the centre too.", "Densities of states are of both spins, and are converged to about 5%, except beside narrow peaks and in dips. Those at the Fermi level are averaged over about 0.1 eV, so beside a steep edge they take in its tail.", "The rest of the states lies in shells that aren't named, such as most elements' outer s, or in no orbital, as between the atoms. Most metals' empty p shells aren't projected on, so their neighbours' counts and shares take in part of that weight.", "The empty d shell of Ca is projected on for the shares, and not for the counts.", "The d shells of Ca and La are wide enough to take in part of the neighbours' states, so their weight in the filled states and at the Fermi level can be too high.", "The f shell of La is empty in the free atom, so its count is mixed in from other states, and its weight in the filled states and at the Fermi level depends much on the projection.", "These states are calculated without spin–orbit coupling, which would split Pt 5d."], "structure": {"cell": {"a": 4.287, "c": 9.173}, "sites": [["Ca", "1a", 0, 0, 0], ["La", "1b", 0, 0, 0.5], ["Pt", "1d", 0.5, 0.5, 0.5], ["Pt", "4i", 0, 0.5, 0.2674], ["Ge", "2h", 0.5, 0.5, 0.1355]], "relaxed_in": "r²SCAN", "starting_structure": "a calculated one from the Alexandria database"}, "values": {"filled_shells": {"La 5d": {"electrons_per_atom": 2.3, "centre_eV": -3.62, "lower_mark_eV": -5.8, "upper_mark_eV": -1.1}, "La 4f": {"electrons_per_atom": 0.3, "centre_eV": -2.96, "lower_mark_eV": -4.6, "upper_mark_eV": -1.1}, "Pt 5d": {"electrons_per_atom": 9.0, "centre_eV": -3.47, "lower_mark_eV": -5.3, "upper_mark_eV": -1.8}, "Ge 4s": {"electrons_per_atom": 1.4, "centre_eV": -9.87, "lower_mark_eV": -11.5, "upper_mark_eV": -3.7}, "Ge 4p": {"electrons_per_atom": 3.1, "centre_eV": -4.3, "lower_mark_eV": -7.2, "upper_mark_eV": -0.9}}, "states_at_the_fermi_level_per_eV_per_atom": 0.37, "mean_states_per_eV_per_atom_in_ranges_from_the_fermi_level": {"−1.5 to 0 eV": 0.38, "−0.3 to 0 eV": 0.42, "0 to 0.3 eV": 0.38, "0 to 1.5 eV": 0.34}, "shares_at_the_fermi_level_percent": {"Pt 5d": 44, "Ge 4p": 23, "Ca 3d": 8, "La 5d": 5, "Ge 4s": 1, "La 4f": 1, "the rest": 17}, "states_at_the_fermi_level_per_eV_per_atom_of_its_element": {"Ca 3d": 0.28, "La 5d": 0.16, "La 4f": 0.029, "Pt 5d": 0.29, "Ge 4s": 0.018, "Ge 4p": 0.39}}, "ground_state": {"method": "r²SCAN", "program": "our DFT code", "energy_above_hull_meV_per_atom": 86, "magnetic_order": "none"}, "notes_on_the_results": {"notes": ["Within 1.5 eV of the Fermi level the density of states, per eV and atom and averaged over about 0.1 eV, is highest (0.66) at the lower end of that range. Within 1.5 eV of the Fermi level it is lowest (0.18) at +0.95 eV."]}, "run_times": {"this_property": ["Our DFT code, r²SCAN single point with density of states, 2 runs (9 atoms, 256 k-points, 1,575-point k-mesh for the density of states): 15 to 19 s each on 16 vCPUs (AMD EPYC).", "Of these, the runs added for the analysis of the shells (methods run: r²SCAN) used 5.1 vCPU-minutes.", "Of these, the runs added for the analysis of the Fermi level (methods run: r²SCAN) used 4.0 vCPU-minutes.", "A calculation may also rest on runs that weren't added for it."]}}